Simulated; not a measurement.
{"formula": "Pd2Cu2Zn3", "space_group": "C2/m", "property": "Bader charges", "method": {"name": "r²SCAN, with Bader's analysis of the density", "program": "our DFT code", "known_error": "In our tests on over 100 crystals, our DFT code's and VASP's mean charges of an element differed by 0.01 e in the median, and by about 0.3 e at most, in perchlorates, where our DFT code's match a calculation with all the electrons."}, "notes": ["Sites are numbered by element in the order of the structure's list, and are given only where an element's atoms differ by 0.05 e or more.", "A Bader charge is not an oxidation state: in a salt it's usually smaller, and in an alloy it also counts how the atoms share the space.", "Our own script averages the atoms' charges, and gives any maximum of the density on a bond between two like atoms of a non-metal or metalloid to those atoms.", "Electrons between the atoms, as in an electride, count as an atom's unless the density has a maximum there."], "values": {"mean_charges_e": {"Pd": -0.52, "Cu": -0.02, "Zn": 0.36}, "charges_of_unlike_sites_e": {"Zn1": 0.42, "Zn2": 0.33}, "mean_basin_volumes_Å3": {"Pd": 16.6, "Cu": 12.4, "Zn": 11.6}}, "structure": {"cell": {"a": 7.722, "b": 3.953, "c": 6.294, "beta": 104.92}, "sites": [["Pd", "4i", 0.292, 0, 0.8525], ["Cu", "4i", 0.1377, 0, 0.4235], ["Zn", "2a", 0, 0, 0], ["Zn", "4i", 0.4215, 0, 0.2948]], "relaxed_in": "r²SCAN", "starting_structure": "a calculated one from the Alexandria database"}, "ground_state": {"method": "r²SCAN", "program": "our DFT code", "energy_above_hull_meV_per_atom": 42, "magnetic_order": "none"}, "run_times": {"this_property": ["Our DFT code, r²SCAN single point with Bader charges (7 atoms, 1,008 k-points): 16 s on 16 vCPUs (AMD EPYC)."]}}